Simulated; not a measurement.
{"formula": "CoRh4CuGa2", "space_group": "P4/mmm", "property": "optical response and colour of a metal", "method": {"name": "r²SCAN", "program": "dft", "known_error": "In our tests on 21 metals, its reflectance near 633 nm missed the measured one by 4 percentage points in the median, but by 19 to 28 in copper, TiN and AuAl₂, and in an earlier test by 38 in VN."}, "notes": ["The spectrum is that of independent particles, without local fields or spin–orbit coupling. The free electrons' damping isn't calculated, but taken as 0.1 eV. The transitions between bands are smeared by 0.1 eV, and their lifetimes, which would smooth peaks and dips, are left out.", "A reflectance is a flat surface's at normal incidence, and the colour is that of its mirror reflection in daylight. They and ε are means over polarisations. The film is free-standing and has that mean ε, and the sunlight is AM1.5G. The sphere is far smaller than the wavelength, and a value for a range is a mean over photon energy.", "These are the figures of the magnetic order that is given, and can change much with that order. The plasma energy and colour can be far off if the moments are false.", "The lowest plasmon is taken as the first energy at which ε₁ rises through zero with an ε₂ under 2, or under 5 if that zero is sharp. The strongest peak of energy loss can lie far higher. Over 8 eV ε₁ often grazes zero, so the plasmon can be many eV wide, and another zero could have counted. Its energy hasn't been tested against measurement.", "The remaining notes are on the crystal's structure and ground state.", "r²SCAN puts the magnetic metals Cr, Fe and Co too low in energy beside many of their compounds, so one that has been made can seem unstable, most of all where that element is among its competing phases.", "r²SCAN can give a metal moments that are too large, or that the real one lacks, and can choose the wrong order."], "values": {"unscreened_plasma_energy_of_free_electrons_eV": 4.62, "least_unscreened_plasma_energy_over_polarisations_eV": 4.41, "polarisation_of_plasmon_and_onset": "none, as they are those of the mean ε", "lowest_plasmon_eV": 19.49, "interband_onset_eV": null, "reflectance_percent": {"450 nm": 55, "550 nm": 58, "633 nm": 59, "650 nm": 59}, "permittivity_at_633_nm": {"ε1": -1.4, "ε2": 26}, "interband_ε2": {"0.5 eV": 40, "0.75 eV": 30, "1 eV": 28, "1.25 eV": 29, "1.5 eV": 31, "2 eV": 25, "3 eV": 15, "5 eV": 5.9}, "plasmonic_quality_−ε1/ε2_at_633_nm": 0.05, "colour_CIELAB": {"L*": 81, "a*": 0, "b*": 2, "C*": 2}, "sunlight_absorbed_by_an_opaque_piece_percent": 41, "daylight_through_a_10_nm_film_percent": 19, "width_of_hyperbolic_range_eV": 0.0, "absorption_of_a_small_sphere_in_water_um2_per_um3": {"400 to 700 nm": 14, "700 to 1350 nm": 4.6}, "mean_interband_ε2_from_800_to_2500_nm": 30}, "structure": {"cell": {"a": 4.217, "c": 5.903}, "sites": [["Co", "1a", 0, 0, 0], ["Rh", "4i", 0, 0.5, 0.2489], ["Cu", "1d", 0.5, 0.5, 0.5], ["Ga", "1b", 0, 0, 0.5], ["Ga", "1c", 0.5, 0.5, 0]], "relaxed_in": "r²SCAN", "starting_structure": "a calculated one from the Open Quantum Materials Database"}, "ground_state": {"method": "r²SCAN", "program": "dft", "energy_above_hull_meV_per_atom": 27, "magnetic_order": "ferromagnetic"}, "notes_on_the_results": {"notes": ["The free electrons' plasma energy is 4.62 eV (4.7 across c and 4.4 along c). The mean ε₁ first rises through zero at 1.05 eV, but with an ε₂ of 29 that is too damped to count as a plasmon. The lowest zero that is sharp, or has little loss, is the plasmon at 19.49 eV.", "Up to 8 eV, the mean ε₂ of the transitions between bands has a local peak of 6.8 at 6.1 eV. It is already over 1 at 0.3 eV, the lowest energy that is looked at, so no onset is given. A clear window, in which it stays under 1 just above the plasmon, is looked for only where the plasmon lies under 5 eV.", "At 633 nm, depending on the polarisation, it reflects 59% across c and 57% along c, a contrast of 2 points.", "The absorption of a small sphere of it in water has no strong, clear peak between 0.5 and 5 eV, but rises to 74 μm² per μm³ by 5 eV. The sphere's plasmon needs ε₁ near −3.5 and a small ε₂.", "From 1.49 eV to 1.87 eV, ε₁ is negative for one polarisation and positive for another, and that is the widest of several such stretches. But to count as hyperbolic it has to be larger in size than ε₂ in both, and no such range is 0.05 eV wide. Within that stretch it comes nearest at 1.63 eV, where ε is 3.0 + 31i across c and −2.8 + 29i along c."]}, "run_times": {"this_property": ["r²SCAN single point with independent-particle optics (8 atoms, 810 k-points, 405-point k-mesh for the optics, 127 bands, k·p interpolation between the k-points, spin-polarised): 3.3 min on 4 vCPUs (AMD EPYC)."]}}